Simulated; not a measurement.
{"material": "Fd-3m TiW(111) [bcc (111)] on Fm-3m Ag(111)", "family": "joints between two conductors", "design": {"substrate": "Ag", "film": "TiW", "fit": 1}, "method": "One abrupt interface between two stoichiometric slabs in vacuum, at 0 K, with the film strained to the substrate. Indices are on the axes of each space group's standard setting. Each crystal was relaxed beforehand in r²SCAN+rVV10 in VASP. The learned potential PET-MAD ranked its faces and endings, and with D3 chose the arrangement, and but for magnetic metals and some other magnets set the film's thinning and inner displacements and each slab's far face, which DFT holds as they are. r²SCAN+rVV10 in our DFT code (PAW, 480 eV, dipole correction) relaxed up to 6 Å on each side of the interface, and the same atoms of each slab alone, for up to three pairs of endings. The values are those of the pair with the highest work of separation less the cost of its two cuts, which is the potential's less what the bare slabs gain in DFT.", "check_against_measurements": {"summary": "The works were compared with published values for 30 pairs. The 6 pairs of solid elements, whose values rest on estimated surface energies, were 0.27 J/m² off (root mean square), but the 24 of a metal on a carbide, nitride or boride, mostly measured as liquid drops and then raised by 28% (the median by which the solid metals' calculated surface energies exceed their liquids' measured surface tensions), were 1.3 J/m² too high on average, and their differences hardly beat predicting none (1.15 against 1.26 J/m²). The work functions of 41 faces, nearly all of elements, were 0.31 eV off, and 0.11 eV too low on average. Works between other compounds, and the distance, are unchecked. About a fifth of the library was added after this comparison: most of its magnets, ordered alloys and semimetals, every crystal of over 24 atoms, and those with Pr, Nd or a noble gas.", "properties": {"work of separation": {"bar": "missed, with an error in a change of 1.18 J/m², against a bar of 0.45 and 1.44 for predicting no change", "least_change_taken_as_resolved": "1.45 J/m²"}, "contact potential": {"bar": "missed, with an error in a change of 0.41 eV, against a bar of 0.30 and 0.82 for predicting no change", "least_change_taken_as_resolved": "0.45 eV"}}}, "warnings": ["Under this face, TiW's ordered cell has planes with unlike shares of Ti and W, where a random alloy's are alike. So its bare levels and the values belong to this ordering and ending, and needn't be the alloy's.", "TiW is a small ordered cell, which stands for a crystal whose mixed atoms are usually disordered.", "Nothing tests how far the two crystals would react in time, or whether this interface could be grown. Other faces, endings or oxygen contents can give very different values."], "caution": "Some of these results are doubtful; see the notes after them.", "substrate": {"formula": "Ag", "space_group": "Fm-3m", "lattice_lengths_A": [4.083, 4.083, 4.083], "face": "(111)", "cells_in_the_ending": 1, "outer_planes_before_relaxing": "Ag, Ag at 2.4 Å", "bare_work_function_eV": 4.51}, "film": {"formula": "TiW", "space_group": "Fd-3m", "lattice_lengths_A": [6.341, 6.341, 6.341], "face": "(111)", "cells_in_the_ending": 1, "outer_planes_before_relaxing": "Ti, W at 0.9 Å, W at 1.8 Å, Ti at 2.7 Å", "on_the_relaxed_bare_face": "each element's outermost atom lies at a depth of 0.0 Å for Ti and 1.0 Å for W", "note": "The lattice lengths are the unstrained crystal's, and the bare levels the strained film's.", "bare_work_function_eV": 3.28}, "fit": "3 cells of TiW(111) on 7 of Ag(111), with [11-2] along [2-31], in 50.5 Å² and 83 atoms; the film is strained by −1.7% and −1.7% in the plane and +1.8% along its normal", "values": {"work_of_separation_J_per_m2": 2.71, "shortest_distance_across_A": 2.68, "contact_potential_eV": -1.23}, "standard_errors": {}, "definitions": {"work_of_separation_J_per_m2": "The energy to part the interface into two relaxed slabs, with the film still strained.", "shortest_distance_across_A": "The shortest distance between an atom of the substrate and one of the film.", "contact_potential_eV": "The film's work function less the substrate's, on the bare faces that join."}, "search": ["the learned potential PET-MAD, with D3's dispersion, relaxed 48 placings of 3 pairs of endings, and has a work of separation of 3.09 J/m² for this one", "TiW ends, before relaxing and in one cell of its face, in Ti, W at 0.9 Å, W at 1.8 Å, Ti at 2.7 Å", "TiW's indices are on its ordered cell's axes, and its (111) is the (111) face of its parent bcc"], "other_endings": ["in the same DFT with TiW ending in Ti, Ti at 0.9 Å, W at 1.8 Å, W at 2.7 Å, which ranks 0.13 J/m² behind: contact potential −1.10 eV and work of separation 2.91 J/m², with a bare work function of 3.41 eV for TiW and Ti–Ag nearest across (its joined cell's furthest atom, of Ag, moved 0.92 Å)", "in the same DFT with TiW ending in W, W at 0.9 Å, Ti at 1.8 Å, Ti at 2.7 Å, which ranks 0.27 J/m² behind: contact potential −0.11 eV and work of separation 2.78 J/m², with a bare work function of 4.39 eV for TiW and W–Ag nearest across (its joined cell's furthest atom, of Ag, moved 0.83 Å)"], "bonding": "shortest distance across 2.68 Å (Ti–Ag, the film's atom first); contacts within 1.17 times their covalent radii and 0.7 Å of both atoms' shortest: Ti–Ag 33.6 per nm² at 2.68–3.22 Å, W–Ag 29.7 per nm² at 2.82–3.29 Å", "structure": {"cell_A": [[-1.443, 7.5, 0.0], [-5.774, -5.0, 0.0], [0.0, 0.0, 38.4]], "symbols": "Ag Ag Ag Ag Ag Ag Ag Ag Ag Ag Ag Ag Ag Ag Ag Ag Ag Ag Ag Ag Ag Ag Ag Ag Ag Ag Ag Ag Ag Ag Ag Ag Ag Ag Ag Ti W W Ti Ti W W Ti Ti W W Ti Ti W W Ti Ti W W Ti Ti W W Ti Ti W W Ti Ti W W Ti Ti W W Ti Ti W W Ti Ti W W Ti Ti W W Ti", "substrate_atoms": 35, "positions_from_the_learned_potential_A": [[-4.33, -0.83, 6.58], [-4.33, -2.5, 8.94], [-2.89, -1.67, 11.29], [-4.2, -0.83, 13.88], [-3.75, -1.76, 16.94], [-5.77, 1.67, 6.58], [-5.77, -0.0, 8.94], [-4.33, 0.83, 11.29], [-5.85, 1.55, 13.9], [-6.04, -0.78, 15.99], [-2.89, 1.67, 6.58], [-2.89, -0.0, 8.94], [-1.44, 0.83, 11.29], [-2.96, 1.78, 13.87], [-2.08, 0.17, 15.99], [-4.33, 4.17, 6.58], [-4.33, 2.5, 8.94], [-2.89, 3.33, 11.29], [-4.52, 4.15, 13.49], [-4.88, 3.13, 16.0], [-5.77, -3.33, 6.58], [-7.22, 2.5, 8.94], [-5.77, 3.33, 11.29], [-5.78, -3.32, 14.65], [-6.88, 1.64, 16.94], [-1.44, 4.17, 6.58], [-1.44, 2.5, 8.94], [-5.77, -1.67, 11.29], [-1.34, 4.02, 13.49], [-2.37, 2.64, 16.94], [-1.44, -0.83, 6.58], [-2.89, 5.0, 8.94], [-1.44, 5.83, 11.29], [-1.37, -0.66, 13.49], [-2.89, 5.0, 15.44], [-5.77, -3.33, 31.82], [-6.73, 1.67, 30.79], [-4.81, 3.34, 30.08], [-5.77, -3.33, 29.08], [-6.74, 1.67, 28.13], [-4.81, 3.34, 27.21], [-5.78, -3.33, 26.29], [-6.74, 1.67, 25.36], [-4.81, 3.34, 24.43], [-5.78, -3.33, 23.5], [-6.74, 1.67, 22.57], [-4.82, 3.33, 21.64], [-5.77, -3.33, 20.67], [-6.74, 1.67, 19.79], [-4.83, 3.31, 18.91], [-4.33, 0.84, 17.82], [-2.89, 5.01, 31.82], [-2.4, 2.5, 30.79], [-6.25, -0.83, 30.08], [-2.89, 5.01, 29.08], [-2.41, 2.51, 28.13], [-6.26, -0.83, 27.21], [-2.89, 5.01, 26.29], [-2.41, 2.51, 25.36], [-6.26, -0.83, 24.43], [-2.89, 5.01, 23.5], [-2.41, 2.51, 22.57], [-6.24, -0.83, 21.64], [-2.89, 5.01, 20.75], [-2.41, 2.5, 19.79], [-6.22, -0.83, 18.91], [-5.77, -3.33, 17.85], [-4.33, 0.84, 31.82], [-3.85, -1.67, 30.79], [-1.92, 0.0, 30.08], [-4.33, 0.84, 29.08], [-3.85, -1.66, 28.13], [-1.93, 0.01, 27.21], [-4.33, 0.84, 26.29], [-3.85, -1.66, 25.36], [-1.93, 0.01, 24.43], [-4.33, 0.84, 23.5], [-3.85, -1.66, 22.58], [-1.93, 0.02, 21.64], [-4.33, 0.84, 20.68], [-3.85, -1.66, 19.79], [-1.94, 0.04, 18.91], [-2.89, 5.01, 18.15]], "relaxed_positions_A": [[-4.33, -0.83, 6.58], [-4.33, -2.5, 8.94], [-2.89, -1.67, 11.29], [-4.2, -0.83, 13.87], [-3.75, -1.74, 16.97], [-5.77, 1.67, 6.58], [-5.77, -0.0, 8.94], [-4.33, 0.83, 11.29], [-5.82, 1.56, 13.88], [-6.06, -0.81, 16.01], [-2.89, 1.67, 6.58], [-2.89, -0.0, 8.94], [-1.44, 0.83, 11.29], [-2.95, 1.77, 13.87], [-2.03, 0.17, 16.01], [-4.33, 4.17, 6.58], [-4.33, 2.5, 8.94], [-2.89, 3.33, 11.29], [-4.5, 4.14, 13.49], [-4.89, 3.16, 16.01], [-5.77, -3.33, 6.58], [-7.22, 2.5, 8.94], [-5.77, 3.33, 11.29], [-5.77, -3.33, 14.6], [-6.85, 1.63, 16.97], [-1.44, 4.17, 6.58], [-1.44, 2.5, 8.94], [-5.77, -1.67, 11.29], [-1.33, 4.02, 13.49], [-2.38, 2.62, 16.97], [-1.44, -0.83, 6.58], [-2.89, 5.0, 8.94], [-1.44, 5.83, 11.29], [-1.37, -0.67, 13.49], [-2.88, 5.0, 15.45], [-5.77, -3.33, 31.85], [-6.73, 1.66, 30.83], [-4.81, 3.33, 30.11], [-5.77, -3.33, 29.12], [-6.74, 1.67, 28.16], [-4.81, 3.34, 27.25], [-5.77, -3.33, 26.33], [-6.74, 1.67, 25.4], [-4.81, 3.34, 24.46], [-5.77, -3.33, 23.53], [-6.73, 1.67, 22.61], [-4.82, 3.33, 21.68], [-5.78, -3.33, 20.71], [-6.73, 1.67, 19.79], [-4.83, 3.31, 18.94], [-4.33, 0.84, 17.83], [-2.89, 5.0, 31.85], [-2.4, 2.5, 30.83], [-6.25, -0.83, 30.11], [-2.89, 5.0, 29.12], [-2.41, 2.5, 28.16], [-6.26, -0.83, 27.25], [-2.89, 5.0, 26.33], [-2.41, 2.5, 25.4], [-6.25, -0.83, 24.46], [-2.89, 5.0, 23.53], [-2.4, 2.5, 22.61], [-6.24, -0.84, 21.68], [-2.89, 5.0, 20.8], [-2.4, 2.5, 19.79], [-6.23, -0.84, 18.93], [-5.77, -3.33, 17.82], [-4.33, 0.84, 31.85], [-3.84, -1.67, 30.83], [-1.92, -0.0, 30.11], [-4.33, 0.84, 29.12], [-3.85, -1.66, 28.16], [-1.92, 0.0, 27.25], [-4.33, 0.84, 26.33], [-3.85, -1.66, 25.4], [-1.92, 0.0, 24.46], [-4.33, 0.84, 23.53], [-3.85, -1.66, 22.61], [-1.93, 0.02, 21.68], [-4.33, 0.84, 20.72], [-3.86, -1.66, 19.79], [-1.93, 0.03, 18.93], [-2.89, 5.0, 18.13]], "largest_force_eV_per_A": 0.016}, "notes_on_the_results": {"warnings": ["The joined cell has rearranged, moving an atom of Ag in Ag by 1.4 Å, and another search could end elsewhere."]}, "run_times": ["structure search with the learned potential PET-MAD and D3 (83 atoms): 220 s on 16 vCPUs (AMD EPYC).", "r²SCAN+rVV10 relaxation of a slab in our DFT code, 7 runs (35 to 83 atoms): 46 to 513 s each on 16 vCPUs (AMD EPYC).", "r²SCAN+rVV10 single point of a slab in our DFT code, 7 runs (35 to 83 atoms): 46 to 457 s each on 16 vCPUs (AMD EPYC, Intel Xeon)."]}